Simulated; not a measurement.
{"formula": "Cs2NaAmI6", "space_group": "Fm-3m", "property": "effective masses", "method": {"name": "r²SCAN+rVV10 without spin–orbit coupling or phonons, as the bare bands' conductivity masses, averaged over each edge's carriers at 300 K", "program": "The DFT code and BoltzTraP2 26.3.1", "known_error": "We have no test on magnets or on f bands, whose masses depend strongly on the functional."}, "notes": ["The distance to the next band is the least at one k-point, among the states within 0.1 eV of the edge.", "The masses are averaged over magnetic domains.", "A density-of-states mass is that of one band with both spins which would hold as many carriers.", "Spin–orbit coupling splits a degenerate valence top, and in our tests on nine cubic crystals made the holes' density-of-states mass 1.8 times lighter.", "The moments are held in their order, which a real crystal may have lost at 300 K. Another order, even of nearly the same energy, can halve or double a heavy mass.", "In reality an actinide's 5f bands are much changed by spin–orbit coupling and by correlation, which are left out, so the figures for any edge that is made of them are only a rough guide.", "The remaining notes are on the crystal's structure and ground state.", "Nearly all the compounds of Am from which the hull is built are copies of like elements' compounds, so a missing competing phase is likelier than usual.", "A partly filled 5f shell has several states in r²SCAN, and a calculation can end in one that is up to 0.1 eV per atom above the lowest, with another gap and another ranking of the magnetic orders. In our tests against measurement, r²SCAN bound trivalent americium too weakly, by about 0.8 eV for each Am atom, and tetravalent by 0.4. So it can make americium divalent where it really isn't.", "The ground state's moments on americium are the spins alone, without the orbital moments that spin–orbit coupling brings. In trivalent americium, the usual kind, the orbital moment cancels the spin, so americium may really have no moment.", "r²SCAN puts the filled 5f levels of americium too high and the empty ones too low, so the real gap may be much wider than r²SCAN's, as it was by 1.5 to 2 eV in our tests of three dioxides.", "r²SCAN+rVV10 can choose the wrong magnetic order, or give one to a crystal that really has none."], "caution": "Some of these results are doubtful; see the notes after them.", "structure": {"cell": {"a": 12.218}, "sites": [["Cs", "8c", 0.25, 0.25, 0.25], ["Na", "4a", 0, 0, 0], ["Am", "4b", 0.5, 0.5, 0.5], ["I", "24e", 0.2501, 0, 0]], "relaxed_in": "r²SCAN+rVV10", "starting_structure": "a guess, made by putting other elements into another crystal's structure, with its cell estimated from like compounds, by learned potentials and a fit to DFT's volumes"}, "values": {"electron_mass_mₑ": 2.5, "electron_density_of_states_mass_mₑ": 1.7, "effective_density_of_conduction_states_at_300_K_per_cm3": 5.4e+19, "conduction_bottom_at": "L", "distance_to_the_next_conduction_band_of_its_spin_eV": 3.24, "distance_to_the_conduction_bottom_of_the_other_spin_eV": 2.84, "hole_mass_mₑ": 2.1, "hole_density_of_states_mass_mₑ": 3.7, "effective_density_of_valence_states_at_300_K_per_cm3": 1.8e+20, "valence_top_at": "Γ", "distance_to_the_next_valence_band_of_its_spin_eV": 0.0, "distance_to_the_valence_top_of_the_other_spin_eV": 0.4}, "ground_state": {"method": "r²SCAN+rVV10", "program": "dft", "energy_above_hull_meV_per_atom": 21, "magnetic_order": "ferromagnetic", "kind_of_order_is_decided_in_this_method": false}, "notes_on_the_results": {"notes": ["Two bands of one spin meet at the valence top, to within 5 meV.", "The gap of these bands, 0.20 eV, is well under HSE06's, 1.71, so their edges may be other states than the real ones, or have other shapes.", "The remaining notes are on the crystal's structure and ground state.", "The magnetic order is undecided, since the lowest states are too close to rank with confidence. The spins lie 8.6 Å or more apart and hardly couple, so they would be paramagnetic at all but the lowest temperatures.", "A distortion to a lower symmetry strains the crystal by up to 1.6% and shifts atoms by up to 0.02 Å, which is averaged out in the structure that is given."]}, "run_times": {"this_property": ["r²SCAN+rVV10 single point with band energies, 7 runs (10 atoms, 108 k-points, spin-polarised): from 24 s (bands at 1 k-point) to 2.0 min (bands at 320 k-points) on 16 vCPUs, summing to 9.8 min.", "BoltzTraP2, band interpolation and Boltzmann transport (10 atoms, 9 bands, 418 irreducible k-points): 9 s on 4 vCPUs (AMD EPYC).", "Together these used 2.6 vCPU-hours."]}}